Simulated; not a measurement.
{"formula": "Sr3MgGe2O8", "space_group": "P-3m1", "property": "lattice thermal conductivity", "of": {"temperature_K": 300}, "method": {"name": "harmonic phonons by finite displacements in r²SCAN", "program": "Our DFT code for the forces and phonopy 4.13 for the interpolation, with our own scripts for the force constants and sums", "known_error": "In our tests of r²SCAN, 11 of 136 crystals with a measured structure had an imaginary mode, and in 7 crystals whose lowest mode was at 20i to 73i cm⁻¹, VASP's lay within 9 cm⁻¹ of it."}, "notes": ["The remaining notes are on the crystal's structure and ground state.", "The gap in r²SCAN is typically 20 to 30% too narrow, by our tests."], "caution": "Some of these results are doubtful; see the notes after them.", "structure": {"cell": {"a": 5.572, "c": 7.047}, "sites": [["Sr", "1a", 0, 0, 0], ["Sr", "2d", "1/3", "2/3", 0.354], ["Mg", "1b", 0, 0, 0.5], ["Ge", "2d", "1/3", "2/3", 0.7865], ["O", "2d", "1/3", "2/3", 0.0288], ["O", "6i", 0.1674, 0.8326, 0.6825]], "relaxed_in": "r²SCAN", "starting_structure": "a calculated one from the Alexandria database"}, "values": {"conductivity_W_per_m_K": null}, "ground_state": {"method": "r²SCAN", "program": "our DFT code", "energy_above_hull_meV_per_atom": 19, "magnetic_order": "none"}, "notes_on_the_results": {"notes": ["No conductivity was calculated, since the Boltzmann equation needs every phonon to be real.", "There are imaginary modes at 4 of the 4 wavevectors that were calculated. The lowest calculated mode is 92i cm⁻¹ at A. It has 66% of its kinetic energy on O and 34% on Sr, and moves the atoms mostly perpendicular to c. O moves furthest. So the crystal would distort at 0 K, unless zero-point motion prevents it. Heat can make such a structure stable, which harmonic phonons can't show.", "The remaining notes are on the crystal's structure and ground state.", "Another structure of this formula, one built by analogy with a form of Sr₃MgSi₂O₈, in space group C2/c, lies 19 meV per atom below the crystal."]}, "run_times": {"this_property": ["Our DFT code, r²SCAN single point, 15 runs (14 atoms, 4×4×4 k-mesh): 9 to 23 s each on 4 vCPUs (Intel Xeon), summing to 4.5 min.", "Our DFT code, r²SCAN single point, 34 runs (28 atoms, 32 k-points): 6 to 21 s each on 16 vCPUs, summing to 8.3 min.", "Our DFT code, r²SCAN DFPT permittivity and Born charges with their ground state (14 atoms, 4×4×4 k-mesh, further k-points of its own for the field's response): 7 s on 16 vCPUs (AMD EPYC).", "phonopy, phonon spectrum and thermal properties from given force constants (14 atoms): 4 s on 4 vCPUs (AMD EPYC).", "phonopy, phonon density of states from given force constants (14 atoms): 2 s on 4 vCPUs (AMD EPYC).", "Together these used 2.5 vCPU-hours."]}}